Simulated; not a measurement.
{"property": "XPS core-level shifts at a defect", "host": "bulk hexagonal BN", "formula": "BN", "space_group": "P6_3/mmc", "defect": "an interstitial H", "symbol": "H_i(-1)", "charge": -1, "series": ["Core-level shifts of the host's atoms around an interstitial guest in bulk hexagonal BN"], "method": "Every value is calculated by DFT, and not measured, in the plane-wave PAW program VASP 6.6.1. The cell has 168 sites, on the measured lattice (Wyckoff, Crystal Structures, volume 1, 1963), with one mean-value k-point, a cutoff of 410 eV and the PAW files B_GW, H and N. The start is the lowest state of this charge in an earlier search of many sites, shapes and spins, in r²SCAN and HSE06. Its relaxation is in the meta-GGA r²SCAN, as a closed shell. That state's bonds, charges and core levels are used to choose at most three atoms, within 5.5 Å of the defect. On that structure, r²SCAN, the screened hybrid HSE06 and the GGA PBEsol give each one's binding energy as the difference of two total energies (ΔSCF), without and with a whole core hole. Its electron leaves the cell, the valence electrons relax, and the atoms and the other core electrons are held. The hole has no spin, and there is no spin–orbit coupling. Such an energy holds a constant of the PAW file, so only its shift is given, from a reference in the same supercell. Our own code aligns each cell with the perfect one by its far atoms' core levels, and takes out the potential of a charged defect's images, as Kumagai and Oba's point charges (Phys. Rev. B 89, 195205) in the crystal's calculated static permittivity. Bader charges are from critic2, with the smooth valence density summed in the whole density's basins, so they can differ from all-electron ones. The warm-ups start from neutral atoms' density, which in a charged cell draws a harmless warning from VASP's mixer (BRMIX).", "definitions": "A positive shift is to a higher binding energy. It's that between two peaks of one sample, with one Fermi level, in the limit of few defects. A defect that moves the Fermi level also moves all the peaks together, which isn't counted. A charged defect's own potential is counted, with no screening by free carriers or by a nearby defect of the other sign. The initial-state part is from the Kohn–Sham core level in the ground state, and the screening part is the rest, which is negative where the electrons screen the hole better than at the reference. The final state is the one that an SCF with a closed shell reached, and there are no satellites, widths or intensities. Few atoms lie beside a dilute defect, so a shift doesn't show that its peak could be seen. A small v is a vacancy.", "lab_check": "This method missed its lab check, whose mark was a mean miss of 25%. On 36 shifts of a host's atom with one or two known bonds changed, r²SCAN's mean miss was 0.63 eV, or 56% of the measured shifts' mean size (59% in HSE06 and 52% in PBEsol). Of the 34 that were measured at 0.3 eV or more, it gave 33 the right sign and 1 almost no shift, but it gave the smaller shift of Si–H in silicon the wrong sign. All are lines of O, C, Si, Ge or As, so no metal's line was checked, and none was measured at a lone defect in a bulk crystal. They are of the same bond at a surface, at an interface or in a film, where its strain, screening and charge differ. Our shift was too large in 13 of the 14 where our defect was charged (mostly O–H), and too small in 15 of the 22 where it was neutral. On 6 shifts between two forms of a guest, mostly in heavily doped or implanted samples, r²SCAN's mean miss was 2.55 eV (89%), with every sign right. Most of that miss is from two shifts in SiO₂ between forms of opposite charge, which it made about 2.5 times too large.", "known_error": "In our tests in r²SCAN, a cell about twice as large moved 35 shifts at 16 charged defects by a mean 0.02 eV (1.5% of their mean size) and at most 0.08, and 12 shifts at 6 neutral ones by a mean 0.04 eV (6%) and at most 0.15, at a deep defect in silicon. A cutoff of 600 eV with harder PAW files for the light elements moved 20 shifts by a mean 0.01 eV (0.7%). Like atoms' core levels in the perfect cells differ by up to 0.04 eV, and mostly by under 0.01, so a shift of under 0.1 eV means little. Searching 61 defects again, with three times the random moves, found a lower state at 7 of their 183 stable charges (4%).", "notes": ["H has no core level.", "In our test on one pair of gas molecules, the frozen core of this PAW file for B made the B 1s shift 7% larger than all-electron ΔSCF's in PySCF."], "lines": [{"line": "B 1s", "atom": "B2", "which": "the B whose bonds the defect changes most, or one of several such, which is on or near a site of its own, 1.2 Å from the nearest part of the defect", "neighbours_in_r²SCAN": "1 H at 1.21 Å and 3 N at 1.54 Å", "Bader_charge_in_r²SCAN_e": 2.14, "against": "the line of B in the perfect crystal", "shift_eV": {"r²SCAN": -2.69, "HSE06": -2.8, "PBEsol": -2.54}, "agreement_between_methods": "The three methods agree on the sign. They span 0.26 eV, or 10% of their mean size.", "parts_in_r²SCAN_eV": {"initial_state": -2.62, "screening": -0.07}, "alignment_and_images_included_in_r²SCAN_eV": -0.69, "reference_sites_in_r²SCAN": [{"neighbours": "3 N at 1.45 Å", "Bader_charge_e": 2.22}]}, {"line": "N 1s", "atom": "N5", "which": "of the N at and around the defect, the one with the largest initial-state shift, which is on or near a site of its own, 2.2 Å from the nearest part of the defect", "neighbours_in_r²SCAN": "3 B at 1.42 to 1.54 Å", "Bader_charge_in_r²SCAN_e": -2.2, "against": "the line of N in the perfect crystal", "shift_eV": {"r²SCAN": -1.97, "HSE06": -1.99, "PBEsol": -1.88}, "agreement_between_methods": "The three methods agree on the sign. They span 0.11 eV, or 6% of their mean size.", "parts_in_r²SCAN_eV": {"initial_state": -1.88, "screening": -0.09}, "alignment_and_images_included_in_r²SCAN_eV": -0.67, "reference_sites_in_r²SCAN": [{"neighbours": "3 B at 1.45 Å", "Bader_charge_e": -2.22}]}], "structure_in_r²SCAN": {"shape": "One H lies between the sites, with 1 B at 1.21 Å.", "largest_force_eV_per_Å": 0.02, "triplet_above_the_closed_shell_at_this_structure_and_k_point_eV": 4.05, "nearest_and_most_shifted_atoms": {"columns": "atom, x, y and z (Å from the defect's middle), Bader charge (e), and initial-state shift (eV; B 1s and N 1s) from its own site in the perfect crystal, or for one of the defect's own atoms from its reference", "rows": ["H1 0.000 0.000 0.000 -0.65 –", "B2 0.001 0.000 1.207 +2.14 -2.62", "N3 -1.277 0.737 1.638 -2.20 -1.87", "N4 1.279 0.737 1.636 -2.20 -1.87", "N5 0.002 -1.475 1.639 -2.20 -1.88", "N6 0.005 0.026 -2.221 -2.22 -0.85", "B7 0.005 -1.411 -2.045 +2.22 -0.60", "B8 -1.239 0.745 -2.046 +2.22 -0.60", "B9 1.249 0.745 -2.047 +2.22 -0.60", "B10 -1.259 2.152 1.592 +2.21 -1.27", "B11 -2.493 0.016 1.593 +2.21 -1.28", "B12 1.262 2.152 1.592 +2.21 -1.27", "B13 -1.232 -2.168 1.593 +2.21 -1.28", "B14 1.235 -2.168 1.593 +2.21 -1.28", "B15 2.496 0.016 1.592 +2.21 -1.28", "N16 -1.245 -2.139 -1.959 -2.22 -0.60"]}, "primitive_cell_Å": ["2.5040 0.0000 0.0000", "-1.2520 2.1685 0.0000", "0.0000 0.0000 6.6610"], "supercell_matrix": [[-2, 3, -1], [-2, 3, 1], [5, 3, -1]], "nearest_image_Å": 12.8}, "run_times": ["r²SCAN relaxation in VASP, with core levels and a triplet's single point (169 atoms): 305 s on 16 vCPUs (AMD EPYC).", "r²SCAN relaxation of the perfect cell in VASP, with core levels (168 atoms): 107 s on 16 vCPUs (AMD EPYC).", "r²SCAN single point in VASP, and its Bader charges in critic2, 2 runs (168 to 169 atoms): 153 to 213 s each on 16 vCPUs (AMD EPYC, Intel Xeon).", "r²SCAN single points without a core hole and with each, in VASP, from a semilocal warm-up, 3 runs (168 to 169 atoms): 311 to 498 s each on 16 vCPUs (AMD EPYC, Intel Xeon).", "HSE06 single point without a core hole, in VASP, from a semilocal warm-up, 2 runs (168 to 169 atoms): 270 to 569 s each on 16 vCPUs (Intel Xeon).", "HSE06 single point with a core hole, in VASP, from a semilocal warm-up, 4 runs (168 to 169 atoms): 361 to 460 s each on 16 vCPUs (AMD EPYC, Intel Xeon).", "PBEsol single points without a core hole and with each, in VASP, from a semilocal warm-up, 3 runs (168 to 169 atoms): 134 to 171 s each on 16 vCPUs (AMD EPYC).", "PBEsol single point without a core hole, in VASP, from a semilocal warm-up (168 atoms): 57 s on 16 vCPUs (AMD EPYC)."]}